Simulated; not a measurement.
{"formula": "Ni2ZrGe", "space_group": "P6_3/mmc", "property": "magnetic ground state among collinear orders", "method": {"name": "r²SCAN", "program": "dft", "known_error": "On metals of V to Ni other than oxides and halides in our tests, it told rightly whether a magnet has a net moment or is an antiferromagnet in 82 of 96, made strong magnets' net moments 14% too large on average, and gave moments to 13 of 22 that have no magnetic order. Its competing phases and elements may have used any of our builds. Put on one zero, their energies agreed within 0.13 meV per atom in nine of ten, but about one magnetic run in fifty ended in another state."}, "notes": ["The moments are spins alone, and a site's is that within a sphere whose radius is about 0.4 of its atom's shortest bond.", "The polarisation is averaged over about 0.1 eV.", "Moments that are too large can reverse the polarisation's sign, as they do in iron.", "In our tests r²SCAN made most magnetic metals' net moments too large, a few by over half. A weak moment can be several times too large, and even a large one may not be real."], "caution": "Some of these results are doubtful; see the notes after them.", "values": {"magnetic_order": "ferromagnetic", "kind_of_order_is_decided_in_this_method": false, "net_moment_μB_per_formula_unit": 0.27, "magnetisation_T": 0.055, "site_moments_μB": {"Ni": 0.12}, "spin_polarisation_at_fermi_level_percent": 34, "list_of_orders": [{"order": "parallel spins", "energy_meV_per_magnetic_atom": 0}, {"order": "no moments", "energy_meV_per_magnetic_atom": 1.4}]}, "structure": {"cell": {"a": 4.029, "c": 8.104}, "sites": [["Ni", "4f", "1/3", "2/3", 0.5847], ["Zr", "2c", "1/3", "2/3", 0.25], ["Ge", "2a", 0, 0, 0]], "relaxed_in": "r²SCAN", "starting_structure": "a calculated one from the Alexandria database"}, "ground_state": {"method": "r²SCAN", "program": "dft", "energy_above_hull_meV_per_atom": 32}, "notes_on_the_results": {"notes": ["By their coarse meshes of k-points, the list's energies can be several meV off.", "The magnetic order is undecided, since the lowest states are too close to rank with confidence. The values are for one of them. DFT often gives a metal weak moments that the real one lacks, so this one's may not be real.", "No state is clearly lower than this one, of those found from seven collinear starts. The list's distances and energies, per Ni, are from rougher runs with fewer k-points, on the structure relaxed from parallel spins. With the full k-points, and relaxed only where that promised a gain, the best other state lies 1.3 meV per Ni higher. One rougher run, whose opposed spins are slight within the atomic spheres, ended 0.6 meV per Ni above parallel spins, and isn't counted among the other states."]}}